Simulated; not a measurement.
{"formula": "La3CoInS7", "space_group": "P6_3", "property": "surface energy and band edges", "of": {"face": "(1 0 -1 0)", "termination": "half a plane of Co, with S at 0.73 Å beneath it as cut"}, "method": {"name": "r²SCAN on a slab", "program": "dft", "known_error": "Magnets with a gap are untested, and on ten faces of other crystals ionisation energies were on average 0.8 eV too low in r²SCAN and 0.4 eV off in HSE06, and up to 1.7 and 1.1 too low."}, "notes": ["Those differ slightly, which adds to the error of any difference between the runs, and can by itself fail a check.", "The slab was started in the crystal's magnetic order, and no other was tried at the face.", "The band edges are the crystal's own, and leave out the face's states in the gap.", "The moments are sizes, for each element's outermost atoms, however deep those lie. Each is within a sphere whose radius is about 0.4 of its atom's shortest bond, so a change in that bond at the face changes the value by that alone.", "The cut leaves half of one plane on each side, and a face that ends in a whole plane can have very different values.", "The cut breaks 9.3 Co–S (2.46 to 2.62 Å) and 9.3 La–S (2.90 to 3.11 Å) bonds per nm², for the two new faces together.", "The slab's atoms weren't shaken in DFT, so any distortion that orders the orbitals at the face may have been missed. In our tests with a U on six faces whose ions have a choice of orbitals, shaking lowered two surface energies, by 12 and 23%.", "The slab is bare and stoichiometric. A learned potential (PET-OMat) chose its cut and starting positions, from which r²SCAN relaxed it, with its middle held. A reconstruction may have been missed.", "The remaining notes are on the crystal's structure and ground state.", "r²SCAN can choose the wrong magnetic order, or give one to a crystal that really has none."], "caution": "The crystal's structure or ground state is in some doubt; see the notes after the results.", "values": {"surface_energy_J_per_m2": 0.61, "ionisation_energy_eV": 5.69, "electron_affinity_eV": 4.73, "gap_at_face_eV": 0.59, "filled_surface_states_above_valence_top_eV": 0.37, "tensile_surface_stress_averaged_over_directions_N_per_m": -0.3, "outer_atoms_move_out_from_slab_middle_A": {"Co": -0.8}, "moment_within_spheres_of_topmost_atoms_μB": {"Co": 2.17}, "their_moment_within_spheres_in_the_crystal_μB": {"Co": 2.47}}, "structure": {"cell": {"a": 10.155, "c": 6.353}, "sites": [["La", "6c", 0.1515, 0.3736, 0], ["Co", "2a", 0, 0, 0.1869], ["In", "2b", "1/3", "2/3", 0.5713], ["S", "2b", "1/3", "2/3", 0.193], ["S", "6c", 0.0822, 0.5669, 0.7372], ["S", "6c", 0.0942, 0.2243, 0.4191]], "relaxed_in": "r²SCAN", "starting_structure": "a measured one from the Crystallography Open Database", "slab": {"atoms": 96, "thickness_A": 35.1, "surface_cell": {"a": 6.35, "b": 10.17, "gamma": 90.0}}}, "ground_state": {"method": "r²SCAN", "program": "dft", "energy_above_hull_meV_per_atom": 29, "magnetic_order": "antiferromagnetic"}, "notes_on_the_results": {"notes": ["A calculation of the band edges in HSE06 failed.", "Another cut of this face gives 0.63 J/m².", "The remaining notes are on the crystal's structure and ground state.", "In its magnetic order, a distortion shifts atoms by up to 0.02 Å, which is averaged out in the structure that is given.", "Without a U, the gap in r²SCAN of a compound with moments on an open d shell can be several times too narrow."]}, "run_times": {"this_property": ["The learned potential PET-OMat, first guess at the structure, which DFT may not use (48 atoms): 14 s on 4 vCPUs (AMD EPYC).", "The learned potential PET-OMat, screening and relaxations of candidate slabs, 6 runs: from 11 s (at most 96 atoms) to 8.2 min (at most 200 atoms, 5 faces) on 16 vCPUs, summing to 23 min.", "r²SCAN relaxation in a fixed cell, 3 runs (12 k-points, spin-polarised, cell with vacuum): from 3.6 min (48 atoms, 6 steps) to 14 min (96 atoms, 5 steps) on 16 vCPUs (AMD EPYC), summing to 22 min.", "r²SCAN relaxation in a fixed cell (96 atoms, 6 k-points, spin-polarised, cell with vacuum, 11 steps): 12 min on 32 vCPUs (AMD EPYC).", "r²SCAN single point, 8 runs (spin-polarised): from 77 s (48 atoms, 30 k-points) to 12 min (96 atoms, 15 k-points, cell with vacuum) on 16 vCPUs (AMD EPYC), summing to 35 min.", "r²SCAN single point, 9 runs (spin-polarised): from 6.3 min (48 atoms, 264 k-points) to 67 min (144 atoms, 24 k-points, cell with vacuum) on 32 vCPUs, summing to 3.1 h.", "r²SCAN relaxation in a fixed cell, with its SCF unconverged (96 atoms, 12 k-points, spin-polarised, cell with vacuum): 3.9 h on 16 vCPUs (AMD EPYC).", "r²SCAN relaxation in a fixed cell (96 atoms, 12 k-points, spin-polarised, cell with vacuum, 5 steps): 2.7 h on 32 vCPUs (AMD EPYC).", "r²SCAN single point (96 atoms, 15 k-points, spin-polarised, cell with vacuum): 4.5 h on 16 vCPUs (AMD EPYC).", "r²SCAN single point with band energies (96 atoms, 15 k-points, bands at 17 k-points, spin-polarised, cell with vacuum): 18 min on 16 vCPUs (AMD EPYC).", "HSE06 single point with band energies (48 atoms, 4 k-points, bands at 2 k-points, spin-polarised): 2.0 min on 32 vCPUs (AMD EPYC).", "r²SCAN single point with band energies, 3 runs (spin-polarised): from 39 s (48 atoms, 6 k-points, bands at 1 k-point) to 19 min (96 atoms, 15 k-points, bands at 14 k-points, cell with vacuum) on 16 vCPUs (AMD EPYC), summing to 21 min.", "r²SCAN single point, 2 runs (48 atoms, spin-polarised): 1.7 min (6 k-points, cell with vacuum) and 2.1 min (36 k-points) on 16 vCPUs (AMD EPYC).", "r²SCAN single point, 2 runs (240 atoms, 4 k-points, spin-polarised, cell with vacuum): 8.9 to 48 min each on 32 vCPUs.", "HSE06 single point (48 atoms, 6 k-points, spin-polarised, cell with vacuum): 10 min on 16 vCPUs (AMD EPYC).", "HSE06 single point, with its SCF unconverged (48 atoms, 6 k-points, spin-polarised, cell with vacuum): 16 min on 16 vCPUs (AMD EPYC).", "HSE06 single point, unfinished (48 atoms, 6 k-points, spin-polarised, cell with vacuum): 20 h on 16 vCPUs (AMD EPYC).", "r²SCAN single point, out of memory (240 atoms, 16 k-points, spin-polarised, cell with vacuum): 20 s on 16 vCPUs (AMD EPYC).", "Together these used 719 vCPU-hours.", "These runs were for 8 cuts of its faces together."]}}